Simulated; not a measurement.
{"formula": "MgNiSn", "space_group": "Pnma", "property": "optical response and colour of a metal", "method": {"name": "r²SCAN", "program": "dft", "known_error": "In our tests on 21 metals, its reflectance near 633 nm missed the measured one by 4 percentage points in the median, but by 19 to 28 in copper, TiN and AuAl₂, and in an earlier test by 38 in VN."}, "notes": ["The spectrum is that of independent particles, without local fields or spin–orbit coupling. The free electrons' damping isn't calculated, but taken as 0.1 eV. The transitions between bands are smeared by 0.1 eV, and their lifetimes, which would smooth peaks and dips, are left out.", "A reflectance is a flat surface's at normal incidence, and the colour is that of its mirror reflection in daylight. They and ε are means over polarisations. The film is free-standing and has that mean ε, and the sunlight is AM1.5G. The sphere is far smaller than the wavelength, and a value for a range is a mean over photon energy. The dip is the lowest clear local minimum from 390 to 750 nm, and its place is only rough.", "The lowest plasmon is taken as the first energy at which ε₁ rises through zero with an ε₂ under 2, or under 5 if that zero is sharp. The strongest peak of energy loss can lie far higher. Over 8 eV ε₁ often grazes zero, so the plasmon can be many eV wide, and another zero could have counted. Its energy hasn't been tested against measurement."], "values": {"unscreened_plasma_energy_of_free_electrons_eV": 4.55, "least_unscreened_plasma_energy_over_polarisations_eV": 4.38, "polarisation_of_plasmon_and_onset": "none, as they are those of the mean ε", "lowest_plasmon_eV": 14.14, "interband_onset_eV": null, "reflectance_percent": {"450 nm": 42, "550 nm": 41, "633 nm": 49, "650 nm": 51}, "permittivity_at_633_nm": {"ε1": -2.4, "ε2": 10}, "dip_in_reflectance": {"wavelength_nm": 510, "reflectance_percent": 38}, "interband_ε2": {"0.5 eV": 68, "0.75 eV": 43, "1 eV": 29, "1.25 eV": 25, "1.5 eV": 15, "2 eV": 10, "3 eV": 14, "5 eV": 7.3}, "plasmonic_quality_−ε1/ε2_at_633_nm": 0.23, "colour_CIELAB": {"L*": 71, "a*": 7, "b*": 1, "C*": 7}, "sunlight_absorbed_by_an_opaque_piece_percent": 41, "daylight_through_a_10_nm_film_percent": 40, "width_of_hyperbolic_range_eV": 0.0, "absorption_of_a_small_sphere_in_water_um2_per_um3": {"400 to 700 nm": 19, "700 to 1350 nm": 6.6}, "mean_interband_ε2_from_800_to_2500_nm": 34}, "structure": {"cell": {"a": 8.437, "b": 4.282, "c": 6.132}, "sites": [["Mg", "4c", 0.1109, 0.25, 0.2125], ["Ni", "4c", 0.3877, 0.25, 0.982], ["Sn", "4c", 0.1487, 0.25, 0.7212]], "relaxed_in": "r²SCAN", "starting_structure": "a calculated one from the Alexandria database"}, "ground_state": {"method": "r²SCAN", "program": "dft", "energy_above_hull_meV_per_atom": 0, "magnetic_order": "none"}, "notes_on_the_results": {"notes": ["The free electrons' plasma energy is 4.55 eV (4.4 along a, 4.4 along b and 4.9 along c). The mean ε₁ first rises through zero at 2.17 eV, but with an ε₂ of 10 that is too damped to count as a plasmon. The lowest zero that is sharp, or has little loss, is the plasmon at 14.14 eV.", "Up to 8 eV, the mean ε₂ of the transitions between bands has a local peak of 15 at 3.2 eV. It is already over 1 at 0.3 eV, the lowest energy that is looked at, so no onset is given. A clear window, in which it stays under 1 just above the plasmon, is looked for only where the plasmon lies under 5 eV.", "At 633 nm, depending on the polarisation, it reflects 49% along a, 46% along b and 52% along c, a contrast of 6 points.", "Between 0.5 and 5 eV, a small sphere of it in water absorbs with its most prominent peak at 2.20 eV, where its cross-section for each volume is 22 μm² per μm³ and ε is −0.97 + 7.4i for the polarisation that absorbs most. By 5 eV that cross-section has risen further, to 73. The sphere's plasmon needs ε₁ near −3.5 and a small ε₂.", "From 2.76 eV to 3.53 eV, ε₁ is negative for one polarisation and positive for another, and that is the widest of several such stretches. But to count as hyperbolic it has to be larger in size than ε₂ in both, and no such range is 0.05 eV wide. Within that stretch it comes nearest at 3.31 eV, where ε is −3.9 + 14i along a, 4.7 + 16i along b and −2.0 + 16i along c."]}, "run_times": {"this_property": ["r²SCAN single point with independent-particle optics (12 atoms, 280 k-points, 140-point k-mesh for the optics, 173 bands, k·p interpolation between the k-points): 1.8 min on 4 vCPUs (AMD EPYC)."]}}